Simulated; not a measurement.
{"film": "amorphous In–Ga–Zn oxide (In:Ga:Zn = 3:1:2)", "defect": "a doubly ionised oxygen vacancy", "series": "Oxygen vacancies in whole cells of amorphous In–Ga–Zn oxides, from film to film", "method": "Plane-wave PAW DFT in our DFT code, at the one k-point (¼, ¼, ¼) and at the film's own fixed lattice. r²SCAN found the structures, with the middle of a smooth cutoff at 330 eV in the searches and then at 540 eV. HSE06, DD-PBE0 and HISS are single points at those structures, at 510 eV. DD-PBE0 has 1/ε∞ = 0.26 of exact exchange, by the film's calculated ε∞, and HISS is a double range-separated hybrid. An even number of electrons was relaxed without spin, and then tested for a lower magnetic state in r²SCAN, but not in the hybrids. \"HSE06, relaxed\" has each structure converged again in HSE06. The search alone was at the k-point (½, ½, ½). A site is named by the metals about its O in the perfect film. A vacancy's site is the O's place that is left over when all O are matched to those by the least movement. The vacancy was relaxed at every O, and again with each near O halfway into it. Further starts came from a learned potential, which relaxed nine hard shakes at every O, and annealed the 16 lowest sites for 16 ps at up to 900 K. The neutral vacancy was relaxed at every O and about the lowest ionised forms, with metals drawn together, but had no anneal of its own, which may raise the level. A neutral form counts only if it keeps its electrons, though one that gives them to the conduction band may lie lower. A minimum or a hop wasn't kept if its atoms that move over 0.5 Å (16 or more, for a neutral form) form a chain across the cell, and so join their own images. A glass can relax for good when it's disturbed. So at low or limiting minima the defect was undone and the film relaxed, and any gain of over 0.05 eV was added back there, and at each minimum that is nearer to that film than to the first. That test can miss a gain, so a low site may still owe some of its depth to one. It can also find a gain that a form hadn't taken, which puts that form too high. A vacancy's O was put back in its own place and in other holes, 24 of them for the lowest sites. A minimum's chain across the cell was counted from the first film. But once the search had ended, up to two refused minima of charge +2 were tested further, if they lay over 0.05 eV under the lowest and had no chain as counted from a film that had relaxed for good. Each was kept if it stayed that low after more tests for a gain, and also after allowing for its change against plain vacancies in a cell four times as large. A gain that those tests found was also added back at any kept minimum that is nearer to its film than to every earlier one. The table's energies are r²SCAN single points at 540 eV on the search's structures. An O's lowest minimum may also be one that the search for hops came upon, and the low sites were searched hardest. The cell's lowest were relaxed again at 540 eV. A linear fit of ours, of the hybrids' energies to interatomic distances, then picked any further minima of charge +2 that a hybrid might put under the lowest, and up to three of those were converged too. One was passed over if it lay in another relaxed film, or if its own or a neighbour's undoing showed a gain in r²SCAN, or by that fit one of over half its depth in a hybrid. No value is the fit's. A formation energy has the Fermi level at the same method's conduction edge, with the atoms at rest, counts O from ½O₂ and H from ½H₂, and has Kumagai and Oba's correction for a charge's images, as the mean over the cell's converged structures at that charge. The level is the Fermi level at which the lowest forms that were found at the two charges tie, wherever they lie in the cell. It's counted from that edge, so one in the gap is negative. Lengths, charges and harmonic wavenumbers are r²SCAN's. In, Ga and Zn count as bonded to O within 2.65, 2.35 and 2.5 Å, and to H within 2.45, 2.2 and 2.25. A bond to O is broken or made if it passes that by 0.15 Å on both sides.", "film's_making": "The film is modelled by 7 cubic, periodic and stoichiometric cells of 168 atoms, with no surface and no hydrogen of their own. A learned potential cooled each from a melt, at 10 K/ps from 1,900 to 700 K, at no pressure. 1 more of this film's cells was dropped for beginning to crystallise. r²SCAN relaxed the cells to zero pressure, though a cube keeps a shear stress of about 1 GPa, and aged them: it put a vacancy (neutral, and +2) or a proton at each O, or a hydride beside each metal atom, relaxed, undid that and relaxed again, and kept any form that was over 0.04 eV lower with no O–O or metal–metal bond. A wider search can still find lower ones. A sputtered or ALD film isn't made so, and its structure may differ.", "known_errors": "In six cells of different compositions, r²SCAN's search for the ionised vacancy went on with more starts at every O, about 65% more hops and a longer anneal at 1,000 K, which lowered the lowest site in two, by 0.05 and 0.15 eV (2 and 10% of the long-range barrier). None of those cells was of lowered density. A minimum that is nearer to several relaxed films than to the first takes the greatest of their gains, which may be too much. At the search's own sites every method takes r²SCAN's gain, which the lowest has in about a third of the cells. Some of a site's depth in a hybrid may be a gain of the film's that r²SCAN lacks. The remaining tests were of defects at single sites in such films. Forms in five compositions were relaxed again in cells eight times as large, in r²SCAN at the lower cutoff and with no new search. Some bare vacancies then gave their electrons to the band, and fell by 0.4 to 1.5 eV (30% of r²SCAN's gap or more), so the small cell can hold forms that a film wouldn't. They were all three neutral ones whose filled level lay within 0.3 eV of the conduction edge, three of 13 from there to 0.7, and seven of nine at +1 within 0.6, but none of 13 deeper forms. With electrons kept at the defect, 39 levels moved by 0.05 eV (root mean square; 4% of that gap), and 81 formation energies by 0.06, but 20 others, in which more than five atoms move over 0.5 Å, by 0.18 (15%). At the same structures, 16 r²SCAN levels differed in VASP by 0.04 eV, and 40 formation energies by 0.07 (root mean squares; 3 and 5% of the gap). From each method's conduction edge, 29 levels lay on average 0.57 eV higher in r²SCAN than in the RPA with G₀W₀'s edge, and 0.40 higher in HSE06 (19 and 14% of G₀W₀'s gap). DD-PBE0's and HISS's differed from the RPA's by 2 and 5% of it (root mean squares), though their gaps are 17% wider.", "lab_check": "We found no measured thermodynamic level or formation energy of this defect in an amorphous film, so those and their trends with composition are unchecked. In crystalline ZnO, each method makes the vacancy deep, with no stable +1 charge, as is observed. Its filled level's depth there was 32% (1.0 eV) less than its absorption peak's energy in HSE06, which misses our bar of 0.8 eV, and 9 to 11% less in DD-PBE0 and HISS. With no bar set, 53 neutral vacancies' filled levels in amorphous InGaZnO₄ were compared with the mean optical depths of states in two sorts of transistor, which were put down to vacancies only by comparison with DFT. On average HSE06's were 17 and 31% too shallow, DD-PBE0's 36 and 13% too deep, and HISS's within 15%. HSE06's gap of amorphous InGaZnO₄ is 21% under measured ones, and DD-PBE0's and HISS's are 8 to 9% over.", "cell": {"name": "cell 3", "atoms": "In36 Ga12 Zn24 O96", "side_Å": 13.04, "film's_density_g/cm³": 6.19, "defects_per_cm³": "5e+20"}, "table_in_r²SCAN": {"columns": "the O that was taken out and its metals; after a plain relaxation, the O whose place is vacant, the furthest move of an atom in Å and the energy; and the energy of the lowest minimum that was found with the first O's place vacant. Energies are in eV, over the table's lowest.", "rows": ["72 In2Ga 143 1.9 0.78 1.93", "73 In2GaZn 73 0.4 1.54 1.17", "74 In3Ga 74 0.3 2.13 2.13", "75 In2Ga 75 1.5 1.72 1.72", "76 In2GaZn 100 2.5 0.80 none", "77 InGaZn 77 0.7 2.38 2.05", "78 InGa2Zn 78 0.5 0.10 0.00", "79 In2Ga 79 1.1 1.61 1.61", "80 In3Ga 80 1.0 1.60 1.21", "81 In2Zn2 81 0.6 1.34 1.34", "82 In3 82 0.5 2.53 2.53", "83 In3Zn 83 1.5 1.27 1.27", "84 In3Ga 84 1.2 2.21 2.21", "85 In3 85 0.8 1.34 1.34", "86 In3Zn 86 0.5 1.84 1.71", "87 InZn3 87 1.0 0.78 0.70", "88 In2Zn2 88 0.7 2.35 2.23", "89 In2Ga 89 0.9 3.00 3.00", "90 In2Ga 90 0.5 3.28 3.28", "91 In2Zn 91 1.3 0.79 0.47", "93 In4 93 1.0 1.39 0.62", "94 In4 94 0.9 2.12 1.41", "95 In2Zn2 95 0.7 0.92 0.92", "96 In3 96 0.7 1.13 0.48", "97 In2Zn 97 0.7 1.71 1.62", "98 InGa2 98 0.8 2.50 2.50", "99 GaZn3 78 1.4 0.45 0.18", "100 In4 100 1.3 0.80 0.79", "101 In3Zn 101 0.5 1.53 1.53", "102 InGaZn 102 1.3 2.34 2.15", "103 In3Zn 103 0.8 1.48 1.48", "104 Ga3 78 2.5 0.10 none", "105 InGaZn2 105 1.0 0.80 0.80", "106 InGaZn2 106 0.6 3.20 3.12", "107 In2Zn2 107 0.7 1.38 0.65", "108 In3Zn 108 1.0 0.65 0.36", "109 InGaZn 109 1.0 1.82 1.82", "110 InGaZn 78 2.2 0.10 0.93", "111 Zn4 111 1.1 0.76 0.76", "112 InGaZn 112 1.1 1.98 1.76", "113 In3Zn 113 0.7 1.19 1.06", "114 InGaZn2 114 1.1 1.62 1.62", "115 InGaZn2 115 0.8 2.06 2.05", "116 In4 116 0.5 0.82 0.65", "117 In3Zn 117 0.7 1.70 1.25", "118 InZn3 163 1.5 0.48 0.47", "119 In3 119 1.3 1.16 1.16", "120 In3Ga 148 2.9 1.53 3.60", "121 GaZn3 121 1.0 1.68 1.33", "122 InGaZn2 122 1.2 1.96 1.91", "123 InGa2 123 1.5 1.63 1.56", "124 In3Zn 124 0.4 1.11 1.11", "125 In3 125 0.7 1.78 1.78", "126 In2Ga 126 1.1 1.47 0.86", "127 In3Zn 127 0.5 2.83 2.83", "128 In3Zn 128 0.9 0.41 0.41", "129 InGaZn2 92 1.9 0.92 1.42", "130 In2Zn 130 0.7 2.30 1.94", "131 GaZn3 137 2.4 1.75 2.67", "132 In2Zn2 132 0.8 1.19 1.12", "133 In2Ga2 133 1.0 2.82 1.33", "134 In3Zn 134 0.4 2.54 2.54", "135 In2Ga 135 0.8 1.16 1.16", "136 Ga3 136 1.4 3.08 3.08", "137 InZn3 137 1.0 1.93 1.75", "138 In3Zn 138 0.8 1.88 1.74", "139 In2Ga 139 1.2 1.66 1.11", "140 In3Zn 167 3.1 0.65 1.98", "141 In3Zn 141 1.4 0.63 0.22", "142 In2Zn2 78 3.7 0.79 2.11", "143 In3Zn 143 0.7 0.17 0.17", "144 In2Zn2 144 0.8 1.39 0.16", "145 In3Zn 113 1.9 1.16 none", "146 In3Ga 146 0.6 1.08 0.72", "148 InGaZn 148 1.0 1.53 1.53", "149 In2Zn2 149 0.7 1.62 1.62", "150 In3Zn 150 1.1 1.37 1.24", "151 In2Zn 151 1.1 0.65 0.65", "152 In2GaZn 152 1.1 2.05 2.05", "153 InGaZn 153 1.9 1.35 1.35", "154 In2Zn 161 2.1 1.01 none", "155 InGaZn2 155 0.7 0.66 0.41", "156 In3Zn 156 0.7 1.08 0.20", "157 In2Zn 157 1.0 1.43 1.43", "158 InZn3 158 0.5 1.24 0.83", "159 In2Ga 159 1.2 2.26 2.26", "160 GaZn2 160 1.1 1.59 1.58", "161 In3Zn 161 0.7 0.73 0.73", "162 In3 162 1.0 1.08 0.65", "163 In3Zn 163 1.2 0.79 0.45", "164 In3Zn 164 1.0 1.54 1.54", "165 In2Ga 165 0.8 1.91 1.91", "166 In2Zn 166 1.6 1.85 1.78", "167 InZn2 167 0.8 0.75 0.51"], "after_a_plain_relaxation": {"mean_eV": 1.46, "standard_deviation_eV": 0.71, "mean_by_metals_eV": {"InZn3": "1.11 at 4 sites", "In3Zn": "1.26 at 21 sites", "In4": "1.28 at 4 sites", "GaZn3": "1.29 at 3 sites", "In2Zn2": "1.37 at 8 sites", "In2Zn": "1.39 at 7 sites", "In2GaZn": "1.46 at 3 sites", "In3": "1.50 at 6 sites", "InGaZn2": "1.60 at 7 sites", "InGaZn": "1.64 at 7 sites", "In3Ga": "1.71 at 5 sites", "In2Ga": "1.89 at 10 sites"}}}, "O_whose_plain_relaxation_failed_or_spanned_the_cell": {"In2GaZn": 1, "In3Zn": 1}, "cell's_gap_eV": {"r²SCAN": 1.14, "HSE06": 2.22, "DD-PBE0": 3.0, "HISS": 3.11, "HSE06, relaxed": 2.29}, "lowest_at_charge_+2": [{"site": "O 78 (InGa2Zn)", "its_metals_in_the_perfect_film_(and_how_many_O_each_has)": "Ga at 2.01 Å (6 O), Ga at 2.06 Å (5 O), Zn at 2.06 Å (4 O), In at 2.15 Å (6 O)", "film's_change": {"furthest_move": "O by 1.34 Å", "move_over_0.5_Å": "4 O, 1 In, 2 Zn and 1 Ga", "bonds_broken": "4 In–O and 2 Zn–O", "bonds_made": "3 In–O and 2 Zn–O"}, "atoms_within_3.5_Å_xyz": "O -0.65 0.46 1.21; Ga 0.69 1.70 1.07; Zn -0.68 -1.46 1.57; In -1.88 1.05 -0.83; O -0.03 1.25 -2.01; O 0.77 -2.30 0.30; Ga 2.21 -1.16 0.35; O 2.11 0.38 1.40; Zn 0.89 -0.56 -2.60; O 2.45 -0.47 -1.44; O -0.96 2.83 0.07; O -2.16 -2.12 0.49; O 1.77 2.55 -0.25; O -0.58 -1.81 -2.62; In -1.06 -2.98 -1.02; Zn -2.19 1.32 2.31; O -3.29 0.92 0.72", "formation_energy_eV": {"r²SCAN": 1.65, "HSE06": 1.78, "DD-PBE0": 2.5, "HISS": 2.86, "HSE06, relaxed": 1.85}}, {"site": "O 78 (InGa2Zn)", "its_metals_in_the_perfect_film_(and_how_many_O_each_has)": "Ga at 2.01 Å (6 O), Ga at 2.06 Å (5 O), Zn at 2.06 Å (4 O), In at 2.15 Å (6 O)", "film's_change": {"furthest_move": "O by 0.99 Å", "move_over_0.5_Å": "4 O, 1 In and 1 Zn", "bonds_broken": "2 In–O and 1 Zn–O", "bonds_made": "1 In–O and 1 Zn–O"}, "atoms_within_3.5_Å_xyz": "O -0.47 0.57 2.01; Zn -0.76 -1.29 1.60; Ga 0.65 1.74 1.15; O 0.55 -2.14 0.33; Ga 2.06 -1.14 0.29; O -0.16 1.30 -2.04; O 2.15 0.40 1.29; Zn 0.78 -0.52 -2.61; In -2.18 1.42 -0.95; O 2.39 -0.45 -1.49; O -0.87 2.75 0.16; O -2.20 -2.00 0.47; O 1.78 2.52 -0.21; In -1.04 -2.93 -1.00; O -0.61 -1.84 -2.68; O -3.15 0.84 0.83", "formation_energy_eV": {"r²SCAN": 1.68, "HSE06": 1.73, "DD-PBE0": 2.44, "HISS": 2.67, "HSE06, relaxed": 1.81}}, {"site": "O 78 (InGa2Zn)", "its_metals_in_the_perfect_film_(and_how_many_O_each_has)": "Ga at 2.01 Å (6 O), Ga at 2.06 Å (5 O), Zn at 2.06 Å (4 O), In at 2.15 Å (6 O)", "film's_change": {"furthest_move": "O by 1.36 Å", "move_over_0.5_Å": "7 O, 1 In, 4 Zn and 1 Ga", "bonds_broken": "5 In–O and 4 Zn–O", "bonds_made": "4 In–O and 4 Zn–O"}, "atoms_within_3.5_Å_xyz": "O -0.63 0.48 1.17; Ga 0.74 1.69 1.06; Zn -0.69 -1.44 1.57; In -1.86 1.04 -0.84; O -0.01 1.23 -2.04; O 0.77 -2.29 0.31; Ga 2.25 -1.19 0.35; O 2.14 0.37 1.38; Zn 0.90 -0.59 -2.62; O 2.46 -0.51 -1.45; O -0.98 2.86 0.01; O -2.17 -2.11 0.50; O 1.78 2.55 -0.27; O -0.60 -1.80 -2.64; In -1.03 -2.95 -1.01; Zn -2.18 1.33 2.28; O -3.27 0.92 0.70; Zn 2.99 1.34 -1.21", "formation_energy_eV": {"r²SCAN": 1.69, "HSE06": 1.72, "DD-PBE0": 2.44, "HISS": 2.74, "HSE06, relaxed": 1.78}}], "lowest_at_charge_0,_from_216_starts": [{"site": "O 100 (In4)", "trapped_electrons": {"of_the_highest_filled_level": "In with 4 O has 20% (and gains 0.60 e), In with 5 O has 17% (and gains 0.51 e)", "closest_of_those_metals": "In–In at 2.86 Å, against 3.60 in the perfect film"}, "film's_change": {"furthest_move": "Zn by 0.65 Å", "move_over_0.5_Å": "1 Zn, 1 O and 1 In", "bonds_broken": "1 Zn–O", "bonds_made": "1 In–O and 1 Zn–O"}, "atoms_within_3.5_Å_xyz": "In -1.10 -0.19 -1.11; In 1.34 1.15 -0.47; O -0.65 -1.78 1.40; O 2.20 -1.14 -1.23; O -2.75 0.23 0.21; In 1.18 -2.56 -0.15; In -1.92 -0.15 2.13; O -0.03 0.70 2.82; O 2.84 0.27 0.91; O -0.10 -1.21 -2.95; In 1.88 -0.61 2.61; O 1.58 2.83 0.83; O -2.27 -2.01 -1.43; O -2.14 1.03 -2.53", "formation_energy_eV": {"r²SCAN": 2.67, "HSE06": 2.44, "DD-PBE0": 2.46, "HISS": 2.8, "HSE06, relaxed": 2.43}}, {"site": "O 100 (In4)", "trapped_electrons": {"of_the_highest_filled_level": "In with 4 O has 20% (and gains 0.58 e), In with 5 O has 18% (and gains 0.51 e)", "closest_of_those_metals": "In–In at 2.88 Å, against 3.60 in the perfect film"}, "film's_change": {"furthest_move": "In by 0.48 Å", "bonds_made": "1 In–O"}, "atoms_within_3.5_Å_xyz": "In -1.21 -0.11 -1.12; In 1.30 1.16 -0.49; O -0.67 -1.75 1.36; O 2.17 -1.14 -1.25; In 1.12 -2.53 -0.16; In -1.94 -0.12 2.09; O -2.83 0.38 0.19; O -0.04 0.72 2.80; O 2.83 0.29 0.88; O -0.12 -1.23 -2.95; In 1.88 -0.59 2.59; O 1.58 2.84 0.83; O -2.31 -1.98 -1.42", "formation_energy_eV": {"r²SCAN": 2.7, "HSE06": 2.51, "DD-PBE0": 2.54, "HISS": 2.96, "HSE06, relaxed": 2.43}, "notes": ["Converging it again in HSE06 moved an atom by 0.7 Å, to another structure, whose energy is the one given."]}], "level_(+2/0)_from_the_conduction_edge_eV": {"r²SCAN": 0.51, "HSE06": 0.36, "DD-PBE0": 0.01, "HISS": 0.07, "HSE06, relaxed": 0.33}, "methods_agree_on_its_sign": true, "notes": ["The defect was undone at 104 minima of charge +2, and gains of up to 1.54 eV were added back at 67 of all 547.", "In the search's r²SCAN a refused minimum lay 0.11 eV (8% of the long-range barrier) under the lowest site, in a film that had relaxed for good, with the gain that was then known added back. It wasn't kept, as its own or a neighbouring minimum's test found a still lower film, though it may not have taken all that gain.", "After those tests another refused minimum of that sort lay 0.29 eV (21% of the long-range barrier) under the lowest that is kept, in the search's r²SCAN. It didn't have the full tests, which most such minima fail."], "run_times": ["rough r²SCAN relaxations of a search, in our DFT code, 116 runs (167 atoms): 114 to 2,489 s each on 4 vCPUs (AMD EPYC, Intel Xeon).", "relaxations with a learned potential, and not DFT, 2 runs (167 atoms): 78 to 80 s each on one shared H100.", "anneals by molecular dynamics, and relaxations with a learned potential, and not DFT, 2 runs (167 atoms): 136 to 266 s each on one shared H100.", "r²SCAN single points at the search's sites, with the search for lower states, in our DFT code, 6 runs (167 atoms): 2,656 to 6,662 s each on 8 vCPUs (AMD EPYC, Intel Xeon).", "r²SCAN relaxation and single point, in our DFT code, 10 runs (167 to 168 atoms): 171 to 582 s each on 8 vCPUs (AMD EPYC, Intel Xeon).", "single points in HSE06, DD-PBE0, HISS, with the search for lower states, in our DFT code, 8 runs (167 atoms): 41 to 54 s each on one H100.", "HSE06 relaxation and single point, in our DFT code, 2 runs (167 atoms): 26 to 28 s each on one H100.", "single points in HSE06, DD-PBE0, HISS, with the search for lower states, in our DFT code (168 atoms): 52 s on one H200.", "HSE06 relaxation and single point, in our DFT code (168 atoms): 31 s on one H200.", "rough r²SCAN relaxations of a search, in our DFT code (168 atoms): 52 s on 8 vCPUs (AMD EPYC).", "single points in r²SCAN, HSE06, DD-PBE0, HISS, with the search for lower states, in our DFT code (168 atoms): 130 s on one H200.", "single points in HSE06, with the search for lower states, in our DFT code (168 atoms): 42 s on one H200.", "single points in HSE06, DD-PBE0, HISS, with the search for lower states, in our DFT code, 15 runs (167 atoms): 631 to 2,214 s each on 16 vCPUs (AMD EPYC, Intel Xeon).", "HSE06 relaxation and single point, in our DFT code, 7 runs (167 atoms): 350 to 1,243 s each on 16 vCPUs (AMD EPYC, Intel Xeon).", "the whole cell's rough r²SCAN force constants, by finite differences, in our DFT code, 14 runs (167 atoms): 6,782 to 27,135 s each on 4 vCPUs (AMD EPYC, Intel Xeon).", "r²SCAN saddle search and single point, in our DFT code, 14 runs (167 atoms): 190 to 640 s each on 8 vCPUs (AMD EPYC, Intel Xeon).", "HSE06 saddle search and single point, in our DFT code, 8 runs (167 atoms): 741 to 2,171 s each on 16 vCPUs (AMD EPYC, Intel Xeon).", "the whole cell's rough r²SCAN force constants, by finite differences, in our DFT code, 7 runs (167 atoms): 129 to 161 s each on one H100.", "HSE06 saddle search and single point, in our DFT code, 6 runs (167 atoms): 30 to 69 s each on one H100.", "the molecule O₂ in each method, in our DFT code (2 atoms): 46 s on one H200."]}